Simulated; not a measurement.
{"formula": "ZrIr", "space_group": "Cmcm", "property": "Bader charges", "method": {"name": "r²SCAN, with Bader's analysis of the density", "program": "our DFT code", "known_error": "In our tests on over 100 crystals, our DFT code's and VASP's mean charges of an element differed by 0.01 e in the median, and by about 0.3 e at most, in perchlorates, where our DFT code's match a calculation with all the electrons."}, "notes": ["A Bader charge is not an oxidation state: in a salt it's usually smaller, and in an alloy it also counts how the atoms share the space.", "Our own script averages the atoms' charges, and gives any maximum of the density on a bond between two like atoms of a non-metal or metalloid to those atoms.", "Electrons between the atoms, as in an electride, count as an atom's unless the density has a maximum there.", "The values leave out spin–orbit coupling.", "The remaining notes are on the crystal's structure and ground state.", "A crystal with this formula and space group has been made, but this one began from another, predicted structure, and needn't have the same arrangement of atoms."], "caution": "The crystal's structure or ground state is in some doubt; see the notes after the results.", "structure": {"cell": {"a": 3.178, "b": 10.214, "c": 4.484}, "sites": [["Zr", "4c", 0, 0.1424, 0.25], ["Ir", "4c", 0, 0.4076, 0.25]], "relaxed_in": "r²SCAN", "starting_structure": "a guess, made by putting other elements into another crystal's structure, and relaxing or resizing it with learned potentials"}, "values": {"mean_charges_e": {"Zr": 1.7, "Ir": -1.7}, "mean_basin_volumes_Å3": {"Zr": 12.9, "Ir": 23.4}}, "ground_state": {"method": "r²SCAN", "program": "our DFT code", "energy_above_hull_meV_per_atom": 32, "magnetic_order": "none"}, "notes_on_the_results": {"notes": ["The remaining notes are on the crystal's structure and ground state.", "The crystal lies 32 meV per atom above another structure of this formula, one from the Materials Project in space group Cmcm too but with its atoms arranged differently."]}, "run_times": {"this_property": ["Our DFT code, r²SCAN single point with Bader charges (4 atoms, 3,000 k-points): 56 s on 4 vCPUs (Intel Xeon)."]}}